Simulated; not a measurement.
{"material": "amorphous SiO₂/largely crystalline HfO₂ with an oxide layer of 50% C and 50% Dy", "family": "dipole layers between amorphous silica and largely crystalline hafnia", "design": {"dopant": "Dy", "codopant": "C", "share": 50}, "added_cations_1e14_per_cm2": {"C": 3.63, "Dy": 3.63}, "method": "Learned potentials made this structure. NEP89 quenched the two films, and PET-MAD relaxed them, and then, with every mass set to 25 u, melted the middle of the stack at 5000 K, held it at 3200 K for 4.5 ps, cooled it to 1400 K in 9 ps and then to 100 K, and relaxed it. r²SCAN in our DFT code at 500 eV (PAW, Γ point, dipole correction) then relaxed it for up to 12 steps, towards 0.12 eV/Å. Atoms tagged 0 stayed where the potentials put them, and those tagged 2 moved as one body. The undoped stacks' and crystalline oxides' values were calculated beforehand in our DFT code, with the same PAW files. A threshold shift is the vacuum step of a blank, which is the same stack with a layer of HfO₂, less this stack's. The learned potential is poor for open 4f shells, so it melted Y in place of Dy, and only the DFT relaxation tells the two apart. There Dy is trivalent, with its 4f electrons held in the core, so their levels are left out of the gap. In trials with C alone, no chain of bonds joined the silica to the hafnia in 12 of 16 cells. The shift of such a cell is that of two separate faces with the oxide between them, and not of a bonded gate stack. About half of the carbon was free CO₂.", "check_against_measurements": "This method missed its check: for six elements, differences between mean shifts were 0.32 V off, where 0.25 was allowed and predicting no change gives 0.44. That supports a large change's direction, and not its size. The other quantities are unchecked. No measured shift was compared for C. Measured with Dy alone, in other stacks: about −0.25 V from a 1 nm cap, of which an unknown share reached the interface (Van Elshocht et al., Journal of Vacuum Science and Technology B 27, 209, 2009).", "limits": "There is no silicon channel, gate metal or fixed charge, and the layer was put at the interface by hand. The potentials have no explicit long-range electrostatics. PET-MAD's energies favour large dipoles more than r²SCAN's do, so it probably exaggerates differences between layers. The slab's free faces can set its gap. The melt's height is fixed by an assumed volume for each oxide, which the added thickness mostly repeats.", "note": "This is one small glass. Its step scatters from glass to glass by 0.6 to 1.2 V, depending on the layer, so only the mean of many is a prediction. A state's shares are as our DFT code divides it among the atoms, and another division would give other shares.", "caution": "Some of these results are doubtful; see the notes after them.", "zero_of_the_shifts": "The blank only adds HfO₂ to HfO₂, which should shift nothing, yet its vacuum step lies 0.26 ± 0.05 V from that of the stack with no layer, for an unknown cause. So the zero of these shifts is unsure by about that much, and those from the blank were mostly more negative than the measured ones.", "threshold_shift_of_all_cells_V": {"mean": -0.302, "standard_error": 0.087, "cells": 124, "mean_from_the_stack_with_no_layer": -0.033}, "r2SCAN": {"vacuum_step_hafnia_less_silica_eV": -1.345, "slab_gap_eV": 4.148, "highest_filled_state_shares": {"Si": 0.03, "O": 0.95, "Hf": 0.0, "C": 0.0, "Dy": 0.01}, "lowest_empty_state_shares": {"Si": 0.0, "O": 0.46, "Hf": 0.54, "C": 0.0, "Dy": 0.0}, "threshold_shift_V": -0.195, "largest_force_left_eV_per_angstrom": 0.567, "dopants": {"C": {"effective_coordination_number": 2.68, "oxygen_bond_angstrom": 1.251, "share_of_its_oxygens_on_Si": 0.0, "share_of_its_oxygens_on_Hf": 0.55}, "Dy": {"effective_coordination_number": 4.9, "oxygen_bond_angstrom": 2.236, "share_of_its_oxygens_on_Si": 0.21, "share_of_its_oxygens_on_Hf": 0.62}}, "Si_O_Si_bridges": 44, "oxygens_on_one_Si": 7, "O_O_bonds": 0}, "structure_from_the_learned_potentials": {"cell_angstrom": [10.5, 10.5, 30.0], "elements": "Si O Si O O O O Si Si Si O Si Si O O O O O Si O O O Si Si O O Si O O Si Si O Si O O O O O Si O O Si O O O O O Si Si O O O O Si Si O O O O O O Si Si O O O O Si O Si O O O Hf Hf O Hf Hf O Hf Hf O O O O O O O O O Hf Hf Hf O O O O O O O Hf Hf Hf Hf O O O O Hf O O O Hf O O Hf O O O O O Hf O O O O O Hf O O O O Hf O Hf Hf Hf Hf O O O O O Hf C O O Dy Dy C O O O O Dy O O O O Dy C O C O O O", "tags": "1111100100001101100111010101011000010011100001010010110000011100101110112221112112112111112221111212111212121111121222121121221211121111121112211111111111111111111111", "positions_angstrom": [[6.394, 7.025, 9.626], [0.445, 0.088, 12.166], [1.713, 4.249, 10.734], [3.563, 10.328, 11.272], [7.382, 0.403, 9.997], [4.228, 0.771, 6.031], [3.615, 0.023, 8.385], [0.304, 6.931, 10.08], [8.544, 1.323, 6.147], [1.654, 8.799, 6.651], [7.317, 7.693, 6.128], [6.32, 3.353, 6.183], [8.331, 7.429, 11.637], [7.381, 3.137, 10.109], [10.498, 6.438, 8.572], [7.116, 6.54, 11.014], [9.404, 7.626, 10.464], [3.289, 8.769, 6.482], [4.272, 9.977, 7.0], [6.344, 8.646, 9.876], [3.02, 4.143, 14.075], [9.147, 6.691, 12.81], [1.027, 1.058, 5.862], [5.969, 2.912, 9.303], [3.034, 5.487, 8.048], [5.086, 1.792, 10.101], [7.544, 6.204, 6.77], [1.542, 7.738, 10.595], [8.376, 9.32, 8.011], [2.794, 2.779, 13.279], [8.436, 2.847, 11.347], [3.107, 3.1, 7.157], [0.102, 6.146, 6.992], [7.594, 2.522, 5.598], [7.888, 10.376, 5.731], [7.9, 1.895, 12.506], [9.104, 5.886, 6.463], [1.35, 9.315, 8.193], [4.571, 1.028, 11.456], [9.84, 10.392, 9.788], [3.04, 5.172, 10.683], [2.081, 4.222, 7.692], [1.308, 1.248, 7.468], [0.946, 4.78, 6.685], [2.177, 1.953, 5.084], [9.86, 2.263, 10.777], [8.712, 1.345, 7.791], [6.792, 9.746, 10.959], [7.343, 9.203, 6.731], [6.665, 4.953, 6.19], [4.131, 2.129, 12.556], [1.139, 9.95, 5.604], [5.898, 0.099, 12.024], [3.983, 5.416, 9.38], [8.544, 0.18, 8.915], [5.803, 9.532, 7.123], [6.145, 2.661, 7.661], [0.892, 7.412, 6.342], [7.179, 6.339, 8.349], [8.811, 4.263, 12.059], [1.456, 3.786, 9.184], [9.939, 5.261, 12.605], [2.012, 0.276, 8.579], [4.918, 3.121, 5.346], [1.81, 3.168, 11.921], [10.025, 1.533, 5.502], [1.614, 0.936, 9.982], [0.185, 0.849, 10.794], [5.107, 4.273, 9.344], [3.613, 2.255, 5.857], [4.81, 6.777, 9.527], [7.765, 8.937, 12.053], [2.068, 9.69, 23.067], [9.074, 8.018, 24.198], [0.335, 5.582, 22.589], [0.203, 6.304, 20.669], [9.118, 2.663, 21.969], [7.477, 0.421, 19.778], [9.084, 4.592, 23.095], [3.367, 5.424, 18.616], [0.967, 8.241, 17.363], [7.325, 6.773, 24.325], [9.819, 8.765, 16.059], [9.167, 9.912, 19.499], [5.573, 1.626, 23.772], [8.934, 4.493, 18.683], [1.763, 4.424, 19.086], [7.344, 6.185, 20.583], [3.736, 6.38, 20.664], [3.989, 1.156, 21.77], [3.816, 0.291, 23.604], [7.317, 0.29, 23.616], [5.572, 8.027, 24.191], [3.7, 1.513, 17.356], [6.718, 3.351, 17.534], [5.611, 8.1, 18.224], [9.391, 0.292, 15.172], [3.827, 9.213, 24.908], [2.646, 8.184, 16.186], [9.075, 1.622, 23.788], [1.896, 1.637, 16.379], [5.854, 1.569, 17.082], [2.085, 2.703, 21.959], [3.835, 5.585, 22.588], [3.995, 8.954, 20.471], [2.074, 1.626, 23.77], [7.331, 3.718, 21.414], [2.064, 7.119, 22.391], [6.916, 4.191, 19.332], [3.835, 3.696, 21.511], [9.016, 1.963, 19.922], [3.006, 8.982, 14.145], [0.376, 0.495, 19.802], [5.585, 4.599, 23.085], [8.575, 3.478, 15.349], [0.314, 0.288, 23.615], [5.566, 7.118, 22.385], [3.825, 6.771, 24.328], [5.849, 2.269, 19.852], [0.32, 9.208, 24.916], [7.683, 0.961, 17.799], [5.655, 7.439, 20.286], [7.314, 9.211, 24.916], [1.774, 9.646, 18.879], [2.084, 4.596, 23.086], [0.325, 6.767, 24.334], [7.319, 1.119, 21.764], [7.34, 5.583, 22.587], [0.327, 3.668, 21.578], [7.167, 8.859, 20.475], [0.639, 6.221, 16.838], [5.574, 9.691, 23.056], [1.774, 5.054, 15.389], [0.468, 9.024, 20.968], [0.154, 5.558, 18.753], [9.23, 8.068, 20.483], [5.536, 2.651, 21.968], [2.071, 8.022, 24.196], [2.006, 1.707, 20.175], [6.261, 1.543, 15.22], [0.172, 1.145, 21.807], [9.078, 7.115, 22.39], [9.068, 9.686, 23.07], [2.233, 8.046, 20.519], [10.159, 9.95, 15.72], [0.911, 10.228, 16.021], [2.233, 1.704, 14.37], [9.197, 2.537, 17.57], [7.461, 0.491, 13.924], [5.683, 9.274, 17.758], [9.923, 7.547, 18.654], [0.971, 3.369, 16.308], [3.294, 5.192, 16.722], [5.64, 10.313, 18.664], [3.705, 0.542, 19.605], [5.769, 9.647, 16.582], [0.295, 4.927, 13.86], [2.163, 7.082, 18.73], [0.439, 1.346, 17.932], [2.071, 9.187, 12.134], [7.78, 4.27, 15.027], [2.137, 6.967, 14.39], [2.615, 8.043, 14.898], [5.419, 5.453, 19.079], [0.43, 5.408, 11.105], [7.032, 5.073, 14.695]]}, "structure_after_r2SCAN": {"cell_angstrom": [10.5, 10.5, 30.0], "elements": "Si O Si O O O O Si Si Si O Si Si O O O O O Si O O O Si Si O O Si O O Si Si O Si O O O O O Si O O Si O O O O O Si Si O O O O Si Si O O O O O O Si Si O O O O Si O Si O O O Hf Hf O Hf Hf O Hf Hf O O O O O O O O O Hf Hf Hf O O O O O O O Hf Hf Hf Hf O O O O Hf O O O Hf O O Hf O O O O O Hf O O O O O Hf O O O O Hf O Hf Hf Hf Hf O O O O O Hf C O O Dy Dy C O O O O Dy O O O O Dy C O C O O O", "tags": "1111100100001101100111010101011000010011100001010010110000011100101110112221112112112111112221111212111212121111121222121121221211121111121112211111111111111111111111", "positions_angstrom": [[6.364, 7.042, 9.597], [0.48, 0.045, 12.142], [1.633, 4.314, 10.646], [3.496, 10.31, 11.155], [7.378, 0.402, 9.987], [4.228, 0.771, 6.031], [3.615, 0.023, 8.385], [0.248, 6.974, 10.056], [8.544, 1.323, 6.147], [1.654, 8.799, 6.651], [7.317, 7.693, 6.128], [6.32, 3.353, 6.183], [8.25, 7.443, 11.61], [7.342, 3.098, 10.102], [10.498, 6.438, 8.572], [7.049, 6.54, 10.99], [9.341, 7.641, 10.449], [3.289, 8.769, 6.482], [4.272, 9.977, 7.0], [6.312, 8.66, 9.84], [3.058, 4.267, 13.808], [9.031, 6.648, 12.766], [1.027, 1.058, 5.862], [5.944, 2.9, 9.289], [3.034, 5.487, 8.048], [5.055, 1.737, 9.989], [7.544, 6.204, 6.77], [1.501, 7.74, 10.577], [8.376, 9.32, 8.011], [2.774, 2.887, 13.047], [8.376, 2.76, 11.344], [3.107, 3.1, 7.157], [0.102, 6.146, 6.992], [7.594, 2.522, 5.598], [7.888, 10.376, 5.731], [7.842, 1.804, 12.485], [9.104, 5.886, 6.463], [1.35, 9.315, 8.193], [4.508, 1.003, 11.338], [9.835, 10.36, 9.782], [2.974, 5.211, 10.649], [2.081, 4.222, 7.692], [1.308, 1.248, 7.468], [0.946, 4.78, 6.685], [2.177, 1.953, 5.084], [9.809, 2.208, 10.774], [8.712, 1.345, 7.791], [6.756, 9.756, 10.937], [7.343, 9.203, 6.731], [6.665, 4.953, 6.19], [4.078, 2.177, 12.362], [1.139, 9.95, 5.604], [5.81, 0.097, 11.966], [3.969, 5.417, 9.38], [8.544, 0.18, 8.915], [5.803, 9.532, 7.123], [6.145, 2.661, 7.661], [0.892, 7.412, 6.342], [7.179, 6.339, 8.349], [8.746, 4.208, 12.013], [1.401, 3.794, 9.131], [9.847, 5.26, 12.459], [2.012, 0.276, 8.579], [4.918, 3.121, 5.346], [1.714, 3.205, 11.787], [10.025, 1.533, 5.502], [1.579, 0.976, 9.951], [0.176, 0.821, 10.788], [5.076, 4.26, 9.375], [3.613, 2.255, 5.857], [4.785, 6.782, 9.493], [7.7, 8.938, 12.028], [1.975, 10.094, 22.449], [8.981, 8.422, 23.579], [0.242, 5.986, 21.971], [0.107, 6.697, 20.065], [9.024, 3.056, 21.352], [7.364, 0.849, 19.152], [8.991, 4.996, 22.476], [3.324, 5.786, 18.186], [0.86, 8.586, 16.773], [7.232, 7.177, 23.707], [9.659, 9.123, 15.493], [9.042, 10.297, 18.874], [5.479, 2.03, 23.153], [8.926, 4.908, 18.083], [1.725, 4.77, 18.615], [7.382, 6.652, 19.947], [3.622, 6.825, 20.083], [3.888, 1.571, 21.166], [3.722, 0.695, 22.986], [7.223, 0.694, 22.998], [5.479, 8.431, 23.573], [3.577, 1.981, 16.968], [6.59, 3.97, 17.027], [5.597, 8.431, 17.602], [9.276, 0.766, 14.951], [3.734, 9.617, 24.289], [2.761, 8.51, 15.868], [8.982, 2.026, 23.169], [1.779, 1.967, 16.04], [5.687, 2.232, 16.721], [1.989, 3.1, 21.316], [3.742, 5.989, 21.969], [3.938, 9.341, 19.852], [1.981, 2.03, 23.151], [7.21, 4.132, 20.767], [1.97, 7.523, 21.772], [6.984, 4.778, 18.779], [3.748, 4.106, 20.848], [8.892, 2.366, 19.324], [3.535, 9.143, 13.892], [0.27, 0.814, 19.242], [5.492, 5.003, 22.466], [8.327, 4.007, 14.878], [0.221, 0.692, 22.996], [5.472, 7.522, 21.767], [3.731, 7.175, 23.71], [5.7, 2.489, 19.202], [0.227, 9.612, 24.298], [7.537, 1.488, 17.206], [5.553, 7.901, 19.668], [7.221, 9.615, 24.298], [1.699, 10.001, 18.316], [1.991, 5.0, 22.468], [0.232, 7.171, 23.716], [7.213, 1.538, 21.152], [7.247, 5.987, 21.969], [0.227, 4.06, 20.969], [7.031, 9.306, 19.866], [0.608, 6.59, 16.26], [5.481, 10.095, 22.437], [1.836, 5.363, 14.981], [0.338, 9.4, 20.374], [0.158, 5.925, 18.173], [9.089, 8.443, 19.849], [5.434, 3.027, 21.335], [1.978, 8.426, 23.578], [1.916, 2.035, 19.574], [5.958, 2.041, 14.86], [0.062, 1.548, 21.196], [8.984, 7.519, 21.771], [8.975, 10.09, 22.452], [2.124, 8.45, 19.914], [10.042, 10.328, 15.295], [0.833, 10.494, 15.558], [2.136, 1.849, 14.103], [9.123, 2.95, 16.947], [7.109, 0.546, 14.006], [5.754, 9.555, 17.016], [9.861, 7.924, 18.048], [0.939, 3.749, 15.966], [3.341, 5.573, 16.294], [5.536, 10.655, 17.798], [3.674, 0.907, 19.025], [6.085, 9.717, 15.831], [0.363, 5.037, 13.602], [2.029, 7.398, 18.194], [0.246, 1.65, 17.391], [2.089, 9.13, 12.115], [7.35, 4.55, 14.524], [2.199, 7.382, 14.004], [2.879, 8.349, 14.602], [5.376, 5.922, 18.625], [0.324, 5.428, 10.986], [6.445, 5.132, 14.141]]}, "notes_on_the_results": {"known_limit": "Where our DFT code holds a lanthanide's 4f shell in the core, it uses pslibrary's PAW files with an added f projector. That projector was set by agreement with VASP, so a repeat in VASP isn't wholly independent. "}, "run_times": ["melt and quench of 2 cells with the learned potential PET-MAD, 64 runs (166 atoms): 3,417 to 6,874 s each on 4 vCPUs (AMD EPYC, Intel Xeon).", "r²SCAN relaxation in our DFT code, 124 runs (166 atoms): 164 to 922 s each on 16 vCPUs (AMD EPYC, Intel Xeon).", "HSE06 single point in our DFT code, 4 runs (166 atoms): 474 to 797 s each on 16 vCPUs (AMD EPYC, Intel Xeon)."]}